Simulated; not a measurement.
{"formula": "Bi2TeS5", "space_group": "Cmcm", "property": "a calculation that gave no result", "of": {"calculation": "the study of a defect", "settings": {"put": "vacancy", "on": "Te", "light": true}}, "method": {"name": "the study of a defect, for the crystal as relaxed in r²SCAN+rVV10", "program": "dft"}, "notes": ["The remaining notes are on the crystal's structure and ground state.", "The ground state's two gaps alone don't show whether spin–orbit coupling has inverted the bands.", "Without spin–orbit coupling, the gap in r²SCAN+rVV10 of a compound of Pb, Bi or Po can be far wider than the real one, as it is in PbTe and Bi₂Te₃."], "structure": {"cell": {"a": 5.502, "b": 13.951, "c": 12.69}, "sites": [["Bi", "8f", 0, 0.1678, 0.0675], ["Te", "4c", 0, 0.8341, 0.25], ["S", "4c", 0, 0.2904, 0.25], ["S", "8f", 0, 0.0522, 0.6133], ["S", "8f", 0, 0.3144, 0.5579]], "relaxed_in": "r²SCAN+rVV10", "starting_structure": "a calculated one from the Alexandria database"}, "ground_state": {"method": "r²SCAN+rVV10", "program": "dft", "energy_above_hull_meV_per_atom": 122, "magnetic_order": "none"}, "notes_on_the_results": {"notes": ["Across so narrow a gap the permittivity is found on a coarse k-mesh, and there a polar vibration is imaginary, at 177i cm⁻¹. Either the crystal would distort or that mesh is too coarse."]}, "run_times": {"this_calculation": ["r²SCAN single point, 2 runs (16 atoms): 19 s (24 k-points) and 22 s (80 k-points) on 4 vCPUs.", "r²SCAN single point with band energies, 2 runs (16 atoms, 48 k-points): 8 s (bands at 23 k-points) and 18 s (bands at 73 k-points) on 16 vCPUs (AMD EPYC).", "r²SCAN single point with band energies, 2 runs (16 atoms, 48 k-points, bands at 10 k-points): 17 to 18 s each on 4 vCPUs (AMD EPYC).", "HSE06 single point with band energies (16 atoms, 40 k-points, bands at 4 k-points): 2.1 min on 32 vCPUs (Intel Xeon).", "r²SCAN DFPT permittivity and Born charges with their ground state (16 atoms, 24 k-points): 27 min on 4 vCPUs (Intel Xeon Platinum 8488C).", "r²SCAN DFPT Γ-point phonons with their ground state (16 atoms, 24 k-points): 2.7 min on one H100 GPU.", "Together these used 3.1 vCPU-hours and 2.7 min of an H100."]}}